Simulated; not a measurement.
{"formula": "PtAgZn6", "space_group": "P-6m2", "property": "Bader charges", "method": {"name": "r²SCAN, with Bader's analysis of the density", "program": "our DFT code", "known_error": "In our tests on over 100 crystals, our DFT code's and VASP's mean charges of an element differed by 0.01 e in the median, and by about 0.3 e at most, in perchlorates, where our DFT code's match a calculation with all the electrons."}, "notes": ["A Bader charge is not an oxidation state: in a salt it's usually smaller, and in an alloy it also counts how the atoms share the space.", "Our own script averages the atoms' charges, and gives any maximum of the density on a bond between two like atoms of a non-metal or metalloid to those atoms.", "Electrons between the atoms, as in an electride, count as an atom's unless the density has a maximum there.", "The values leave out spin–orbit coupling."], "values": {"mean_charges_e": {"Pt": -1.09, "Ag": -0.41, "Zn": 0.25}, "mean_basin_volumes_Å3": {"Pt": 20.7, "Ag": 17.4, "Zn": 12.7}}, "structure": {"cell": {"a": 5.466, "c": 4.428}, "sites": [["Pt", "1a", 0, 0, 0], ["Ag", "1d", "1/3", "2/3", 0.5], ["Zn", "3j", 0.5011, 0.4989, 0], ["Zn", "3k", 0.8338, 0.1662, 0.5]], "relaxed_in": "r²SCAN", "starting_structure": "a calculated one from the Alexandria database"}, "ground_state": {"method": "r²SCAN", "program": "our DFT code", "energy_above_hull_meV_per_atom": 48, "magnetic_order": "none"}, "run_times": {"this_property": ["Our DFT code, r²SCAN single point with Bader charges (8 atoms, 891 k-points): 25 s on 4 vCPUs (AMD EPYC)."]}}